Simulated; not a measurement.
{"formula": "LiPr(SO4)2", "space_group": "P2_1/c", "property": "Bader charges", "method": {"name": "r²SCAN, with Bader's analysis of the density", "program": "our DFT code", "known_error": "In our tests on ten compounds of lanthanides with 4f in the core, our DFT code's charge on the lanthanide was 0.03 to 0.08 e higher than VASP's, and no other element's differed by more."}, "notes": ["A Bader charge is not an oxidation state: in a salt it's usually smaller, and in an alloy it also counts how the atoms share the space.", "Our own script averages the atoms' charges, and gives any maximum of the density on a bond between two like atoms of a non-metal or metalloid to those atoms.", "The remaining notes are on the crystal's structure and ground state.", "Pr is calculated as trivalent, with its 4f electrons held in the core, so their moment and levels are left out. Its PAW file is pslibrary's, regenerated with an added f projector that was set by agreement with VASP.", "Pr's filled 4f level can really lie above the anions' bands, and narrow the gap greatly.", "The gap in r²SCAN is usually too narrow, unless a real 4f level lies inside it."], "structure": {"cell": {"a": 13.745, "b": 6.714, "c": 7.057, "beta": 104.73}, "sites": [["Li", "4e", 0.0543, 0.2431, 0.0087], ["Pr", "4e", 0.3145, 0.612, 0.1603], ["S", "4e", 0.1155, 0.5974, 0.801], ["S", "4e", 0.3952, 0.0712, 0.2005], ["O", "4e", 0.0159, 0.6885, 0.7799], ["O", "4e", 0.12, 0.0101, 0.1248], ["O", "4e", 0.1422, 0.032, 0.4796], ["O", "4e", 0.1956, 0.7442, 0.3431], ["O", "4e", 0.3371, 0.2439, 0.6771], ["O", "4e", 0.3623, 0.5554, 0.5215], ["O", "4e", 0.3713, 0.5541, 0.8571], ["O", "4e", 0.4976, 0.612, 0.2583]], "relaxed_in": "r²SCAN", "starting_structure": "a measured one from the Crystallography Open Database"}, "values": {"mean_charges_e": {"Li": 0.91, "Pr": 2.41, "S": 4.11, "O": -1.44}, "mean_basin_volumes_Å3": {"Li": 3.3, "Pr": 16.6, "S": 3.4, "O": 16.0}}, "ground_state": {"method": "r²SCAN", "program": "our DFT code", "energy_above_hull_meV_per_atom": 0, "magnetic_order_without_4f_moments": "none"}, "run_times": {"this_property": ["Our DFT code, r²SCAN single point with Bader charges (48 atoms, 72 k-points): 50 s on 16 vCPUs (AMD EPYC)."]}}